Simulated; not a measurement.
{"formula": "CuVF6", "space_group": "P-1", "property": "relaxed structure and formation energy", "method": {"name": "r²SCAN", "program": "dft", "known_error": "On oxides and halides in our tests, it missed measured formation enthalpies by 0.07 eV per atom and volumes by 1% on average. Its competing phases and elements may have used any of our builds. Put on one zero, their energies agreed within 0.13 meV per atom in nine of ten, but about one magnetic run in fifty ended in another state."}, "notes": ["A learned potential took the relaxation's first steps, and DFT finished it. No distortion of lower symmetry was looked for, except any that an order of spins or orbitals brings, so the crystal may be unstable against one.", "The hull is built from a list of measured and predicted phases of these elements, in the same method. Most of those were relaxed by a learned potential and then loosely by DFT, which in a few left the potential's cell as it was.", "In our tests the cohesive energies of 22 transition metals missed by 0.4 eV per atom on average, and a compound carries its elements' errors in proportion.", "A label such as F1 counts that element's sites, in the structure's order.", "The formation energy is relative to fcc Cu, bcc V and F₂ molecules.", "Our list of phases has no other structure of this formula, so none was compared.", "r²SCAN can choose the wrong magnetic order, or give one to a crystal that really has none."], "caution": "Some of these results are doubtful; see the notes after them.", "structure": {"cell": {"a": 4.877, "b": 4.982, "c": 5.212, "alpha": 116.43, "beta": 89.97, "gamma": 117.69}, "sites": [["Cu", "1a", 0, 0, 0], ["V", "1f", 0.5, 0, 0.5], ["F", "2i", 0.1286, 0.8819, 0.2614], ["F", "2i", 0.2612, 0.8753, 0.7536], ["F", "2i", 0.4114, 0.5625, 0.2769]], "relaxed_in": "r²SCAN", "before_relaxation": {"source": "a calculated one, made by putting other elements into a structure from the Materials Project or the Crystallography Open Database and relaxing it with the learned potential PET-OMat", "space_group": "P-1", "cell": {"a": 5.037, "b": 5.219, "c": 5.303, "alpha": 116.9, "beta": 90.01, "gamma": 117.54}, "sites": [["Cu", "1a", 0, 0, 0], ["V", "1f", 0.5, 0, 0.5], ["F", "2i", 0.1376, 0.8933, 0.2597], ["F", "2i", 0.2613, 0.89, 0.7558], ["F", "2i", 0.3996, 0.5673, 0.2805]]}}, "values": {"formation_energy_eV_per_atom": -2.656, "energy_above_hull_meV_per_atom": 0, "cohesive_energy_eV_per_atom": 4.39, "band_gap_eV": 0.59, "gap_is_direct": true, "least_direct_gap_eV": 0.59, "density_g_per_cm3": 3.91, "volume_Å3_per_atom": 12.12, "magnetic_order": "ferrimagnetic", "kind_of_order_is_decided_in_this_method": true, "net_moment_μB_per_formula_unit": 0.0, "dimensions_of_bonding": 3, "is_polar": false, "nearest_neighbours_Å": {"V–F": 1.78, "Cu–F": 1.91}, "neighbours": {"Cu": "6 F (2 at 1.91, 2 at 1.92 and 2 at 2.27 Å) [CuF₆ octahedron, uneven bonds]", "V": "6 F (2 at 1.78 and 4 at 1.88 Å) [VF₆ octahedron]", "F1": "1 V at 1.88 Å and 1 Cu at 1.91 Å (V–F–Cu 141°)", "F2": "1 V at 1.88 Å and 1 Cu at 1.92 Å (V–F–Cu 140°)", "F3": "1 V at 1.78 Å and 1 Cu at 2.27 Å (V–F–Cu 143°)"}, "shortest_distances_of_other_pairs_Å": {"Cu–V": 3.57}, "lowest_mixture_of_other_formulas": [{"formula": "VF4", "space_group": "P2_1/c", "share_of_atoms": 0.625, "formation_energy_eV_per_atom": -3.106}, {"formula": "CuF2", "space_group": "P2_1/c", "share_of_atoms": 0.375, "formation_energy_eV_per_atom": -1.833, "structure_is_from": "the Materials Project"}], "energy_above_that_mixture_meV_per_atom": -28}, "notes_on_the_results": {"notes": ["Through its 6 F, Cu shares corners with 6 V. Through its 6 F, V shares corners with 6 Cu.", "The relaxed crystal is itself among the listed phases, one from OQMD.", "The band gap is direct, at a point near k = (−0.51, 0.21, 0.5). Both edges of the gap belong to the spin of the negative moments. The valence bands are as high at a point near k = (0.43, −0.18, 0.48), to within 0.01 eV. Here k is in the reciprocal axes of the conventional cell.", "Without a U, the gap in r²SCAN of a compound with moments on an open d shell can be several times too narrow."]}, "run_times": {"relaxation_and_ground_state": ["r²SCAN single point, 3 runs (8 atoms): from 11 s (210 k-points, light settings) to 13 s (180 k-points, spin-polarised, light settings) on 4 vCPUs (AMD EPYC), summing to 37 s.", "r²SCAN single point, 27 runs (spin-polarised): from 5 s (8 atoms, 216 k-points, light settings) to 38 s (32 atoms, 96 k-points) on 16 vCPUs (AMD EPYC), summing to 5.7 min.", "r²SCAN relaxation, 7 runs: from 9 s (8 atoms, 210 k-points, 7 steps) to 61 s (32 atoms, 48 k-points, spin-polarised, 8 steps) on 16 vCPUs, summing to 3.4 min.", "r²SCAN single point with band energies, 3 runs (8 atoms, 384 k-points, spin-polarised): from 12 s (bands at 31 k-points) to 22 s (bands at 655 k-points) on 16 vCPUs (AMD EPYC), summing to 49 s.", "Together these used 2.7 vCPU-hours."]}}